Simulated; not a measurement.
{"formula": "Li2GaMoF8", "space_group": "Cmmm", "property": "relaxed structure and formation energy", "method": {"name": "r²SCAN+U (U = 2.7 eV on Mo)", "program": "dft", "known_error": "On oxides and halides with a U in our tests, it missed measured formation enthalpies by 0.03 eV per atom and volumes by 1% on average. Its competing phases and elements may have used any of our builds. Put on one zero, their energies agreed within 0.13 meV per atom in nine of ten, but about one magnetic run in fifty ended in another state."}, "notes": ["A learned potential took the relaxation's first steps, and DFT finished it. No distortion of lower symmetry was looked for, except any that an order of spins or orbitals brings, so the crystal may be unstable against one.", "The hull is built from a list of measured and predicted phases of these elements, in the same method. Most of those were relaxed by a learned potential and then loosely by DFT, which in a few left the potential's cell as it was.", "The energies of the metals with a U, and of O₂, F₂ and Cl₂, each have a shift that is fitted to measured formation enthalpies.", "In our tests on fluorides of Cr and Co, the method favoured the metal's higher valence by about 0.2 eV per metal atom, which bears on the energy above the hull.", "A label such as F1 counts that element's sites, in the structure's order.", "The formation energy is relative to bcc Li, α-Ga, Mo's fitted energy and F₂'s fitted energy.", "Our list of phases has no other structure of this formula, so none was compared.", "The gap in r²SCAN+U may be too narrow, but a U on Mo or W can also open a gap in a crystal that is really a metal.", "r²SCAN+U can choose the wrong magnetic order, or give one to a crystal that really has none."], "caution": "Some of these results are doubtful; see the notes after them.", "structure": {"cell": {"a": 6.491, "b": 6.614, "c": 6.249}, "sites": [["Li", "4k", 0, 0, 0.2456], ["Ga", "2b", 0.5, 0, 0], ["Mo", "2c", 0.5, 0, 0.5], ["F", "4g", 0.2158, 0, 0], ["F", "4h", 0.1892, 0, 0.5], ["F", "8n", 0, 0.3077, 0.2338]], "relaxed_in": "r²SCAN+U (U = 2.7 eV on Mo)", "before_relaxation": {"source": "a calculated one from the Alexandria database", "space_group": "Cmmm", "cell": {"a": 6.613, "b": 6.801, "c": 6.363}, "sites": [["Li", "4k", 0, 0, 0.2461], ["Ga", "2b", 0.5, 0, 0], ["Mo", "2c", 0.5, 0, 0.5], ["F", "4g", 0.2172, 0, 0], ["F", "4h", 0.1891, 0, 0.5], ["F", "8n", 0, 0.3092, 0.2341]]}}, "values": {"formation_energy_eV_per_atom": -2.961, "energy_above_hull_meV_per_atom": 23, "band_gap_eV": 3.96, "gap_is_direct": false, "least_direct_gap_eV": 4.3, "density_g_per_cm3": 4.1, "volume_Å3_per_atom": 11.18, "magnetic_order": "ferromagnetic", "kind_of_order_is_decided_in_this_method": false, "net_moment_μB_per_formula_unit": 3.0, "dimensions_of_bonding": 3, "is_polar": false, "nearest_neighbours_Å": {"Ga–F": 1.84, "Li–F": 2.01, "Mo–F": 2.02}, "neighbours": {"Li": "6 F (2 at 2.01, 2 at 2.04 and 2 at 2.08 Å) [LiF₆ octahedron, angles 75 to 100°]", "Ga": "6 F (2 at 1.84 and 4 at 1.94 Å) [GaF₆ octahedron, angles 82 to 98°]", "Mo": "6 F (2 at 2.02 and 4 at 2.09 Å) [MoF₆ octahedron, angles 75 to 105°]", "F1": "1 Ga at 1.84 Å and 2 Li at 2.08 Å", "F2": "2 Li at 2.01 Å and 1 Mo at 2.02 Å", "F3": "1 Ga at 1.94 Å, 1 Li at 2.04 Å and 1 Mo at 2.09 Å"}, "shortest_distances_of_other_pairs_Å": {"Li–Li": 3.07, "Ga–Mo": 3.12, "Li–Ga": 3.59, "Li–Mo": 3.61}, "lowest_mixture_of_other_formulas": [{"formula": "Li3GaF6", "space_group": "C2/c", "share_of_atoms": 0.556, "formation_energy_eV_per_atom": -3.109, "structure_is_from": "the Materials Project"}, {"formula": "MoF3", "space_group": "R-3c", "share_of_atoms": 0.222, "formation_energy_eV_per_atom": -2.795, "structure_is_from": "the Materials Project"}, {"formula": "GaMoF6", "space_group": "R-3", "share_of_atoms": 0.222, "formation_energy_eV_per_atom": -2.862, "structure_is_from": "Alexandria"}], "energy_above_that_mixture_meV_per_atom": 23}, "notes_on_the_results": {"notes": ["Another state ties with parallel spins, which are shown by convention.", "The lowest orders that were compared lie within 1 meV per magnetic atom of each other, so in this method the crystal would order only below about 10 K, if at all, unless other pairs of spins couple more strongly.", "Through its 6 F, Li shares edges with 2 Li, and corners with 4 Ga and 4 Mo. Through its 6 F, Ga shares edges with 2 Mo, and corners with 8 Li. Through its 6 F, Mo shares edges with 2 Ga, and corners with 8 Li.", "The magnetic order is undecided, since the lowest states are too close to rank with confidence.", "The gap depends on the order: in r²SCAN+U and on the same k-points, another state, with opposed spins and no net moment, has a gap that is 0.13 eV wider.", "Occupations of the d shells' natural orbitals, out of 1 for each spin, with U = 2.7 eV on Mo: Mo, majority 0.99 × 2, 0.98, 0.25, 0.21 and minority 0.22, 0.18, 0.10, 0.09, 0.06.", "The band gap runs from the top of the valence bands at Γ in the majority spin to the bottom of the conduction bands at Γ in the other. The least direct gap within one spin lies at Γ."]}, "run_times": {"relaxation_and_ground_state": ["The learned potential PET-MAD, first guess at the structure, which DFT may not use (12 atoms): 11 s on 4 vCPUs (Intel Xeon).", "r²SCAN+U single point, 12 runs: from 11 s (12 atoms, 54 k-points, light settings) to 38 s (12 atoms, 256 k-points, spin-polarised) on 4 vCPUs (Intel Xeon), summing to 4.5 min.", "r²SCAN+U single point (24 atoms, 128 k-points, spin-polarised): 16 s on 16 vCPUs (Intel Xeon).", "r²SCAN+U relaxation (12 atoms, 72 k-points, spin-polarised, 7 steps): 13 s on 16 vCPUs (Intel Xeon).", "r²SCAN+U single point with band energies (12 atoms, 256 k-points, bands at 100 k-points, spin-polarised): 17 s on 16 vCPUs (Intel Xeon).", "r²SCAN+U single point with band energies (12 atoms, 256 k-points, bands at 4 k-points, spin-polarised): 31 s on 4 vCPUs (Intel Xeon).", "Together these used 33 vCPU-minutes."]}}